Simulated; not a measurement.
{"formula": "Y6Co2Au", "space_group": "Immm", "property": "electric field gradients and quadrupole couplings", "method": {"name": "r²SCAN", "program": "dft", "known_error": "These runs use the DFT code's usual PAW data, as the ground state did."}, "notes": ["The gradients are for atoms at rest. Vzz is the tensor's principal value of largest size. A coupling is the size of eQVzz/h, for the isotope's tabulated quadrupole moment Q (Stone, IAEA, INDC(NDS)-0833, 2021). A site's number counts its element's sites in the structure's order.", "Spin–orbit coupling is left out, which can move the gradients at and beside Au. In our tests it moved some heavy elements' by next to nothing, and Bi's in Bi₂Se₃ by over half.", "The gradients are those of the magnetic state, whose order, uneven filling of the orbitals or slight distortion can give a site a gradient or an asymmetry that the structure's symmetry forbids. Where it makes a site's atoms differ, the largest is given. An NQR line leaves out the hyperfine field of that order, which would split it.", "The remaining notes are on the crystal's structure and ground state.", "r²SCAN puts the magnetic metals Cr, Fe and Co too low in energy beside many of their compounds, so one that has been made can seem unstable, most of all where that element is among its competing phases.", "r²SCAN can give a metal moments that are too large, or that the real one lacks, and can choose the wrong order."], "structure": {"cell": {"a": 9.37, "b": 9.673, "c": 9.797}, "sites": [["Y", "8l", 0, 0.2943, 0.2201], ["Y", "8m", 0.2067, 0, 0.1783], ["Y", "8n", 0.2922, 0.316, 0], ["Co", "4g", 0, 0.1156, 0], ["Co", "4i", 0, 0, 0.3892], ["Au", "2b", 0, 0.5, 0.5], ["Au", "2d", 0.5, 0, 0.5]], "relaxed_in": "r²SCAN", "starting_structure": "a calculated one from the Alexandria database"}, "values": {"sites": {"Y1": {"Vzz_1e21_V_per_m2": 5.29, "asymmetry": 0.47}, "Y2": {"Vzz_1e21_V_per_m2": -1.92, "asymmetry": 0.01}, "Y3": {"Vzz_1e21_V_per_m2": -6.59, "asymmetry": 0.32}, "Co1": {"Vzz_1e21_V_per_m2": -3.19, "asymmetry": 0.32, "isotope": "59Co", "quadrupole_coupling_size_MHz": 32.4, "highest_NQR_line_MHz": 6.87}, "Co2": {"Vzz_1e21_V_per_m2": 5.8, "asymmetry": 0.55, "isotope": "59Co", "quadrupole_coupling_size_MHz": 58.9, "highest_NQR_line_MHz": 12.2}, "Au1": {"Vzz_1e21_V_per_m2": -13.1, "asymmetry": 0.04, "Vzz_axis": "along b", "isotope": "197Au", "quadrupole_coupling_size_MHz": 173, "highest_NQR_line_MHz": 86.6}, "Au2": {"Vzz_1e21_V_per_m2": -21.0, "asymmetry": 0.18, "Vzz_axis": "along a", "isotope": "197Au", "quadrupole_coupling_size_MHz": 278, "highest_NQR_line_MHz": 140}}}, "ground_state": {"method": "r²SCAN", "program": "dft", "energy_above_hull_meV_per_atom": 40, "magnetic_order": "ferrimagnetic"}, "notes_on_the_results": {"notes": ["By Löwdin's projections in the DFT code, Au1's d orbitals hold 9.60 electrons, and dxy + dx²−y² − (dxz + dyz)/2 − dz² is −0.01, with z along the axis of Vzz; Au2's d orbitals hold 9.54 electrons, and dxy + dx²−y² − (dxz + dyz)/2 − dz² is −0.01, with z along the axis of Vzz. These counts move charge from anions to cations, so they compare only between sites with like neighbours, and to about 0.03 electron. A positive imbalance makes Vzz more positive, but uneven p orbitals, which aren't counted, often outweigh it.", "The gradient at Au1 and Au2 is less sure than the known error says. Those of linear gold(I) were 11 to 38% too small, and those of square-planar gold(III) up to 1.9 mm/s off, most of all where the measured one is near zero.", "At Y1, Y2, Y3, Co1 and Co2, a coarser mesh of k-points may change the gradient by up to a quarter, or by 0.04 × 10²¹ V/m² where it is small."]}, "run_times": {"this_property": ["r²SCAN single point with electric field gradients (18 atoms, 500 k-points, spin-polarised): 2.4 min on 16 vCPUs (Intel Xeon).", "r²SCAN single point with electric field gradients on a coarser k-mesh as a check (18 atoms, 6×6×6 k-mesh, spin-polarised): 2.0 min on 16 vCPUs (Intel Xeon).", "r²SCAN single point (18 atoms, 6×6×6 k-mesh, spin-polarised): 1.7 min on 16 vCPUs (AMD EPYC).", "Together these used 97 vCPU-minutes."]}}